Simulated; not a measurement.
{"formula": "Mg3Si6P8", "space_group": "P4_332", "property": "point defect", "of": {"defect": "Mg vacancy", "site": ["Mg", "8c", 0.4888, 0.4888, 0.4888]}, "method": {"name": "HSE06 supercell at one k-point, with the atoms held where r²SCAN left them after a search in PBEsol, and corrected for its size", "program": "VASP 6.6.1, with our DFT code for the band gap and the permittivities, and pydefect 0.10.1 for the correction"}, "notes": ["Each charge's spin was chosen at a k-point that splits degenerate levels, and in PBEsol unless another came close there, so a higher one may be the true one.", "The remaining notes are on the crystal's structure and ground state.", "The gap in r²SCAN is typically 20 to 30% too narrow, by our tests."], "caution": "Some of these results are doubtful; see the notes after them.", "values": {"host_band_gap_eV": 2.69, "stable_charges": [1, 0, -1, -2], "further_charges_may_be_stable": true, "transition_levels": [{"charges": "+1/0", "above_valence_band_eV": null, "below_conduction_band_eV": null}, {"charges": "0/-1", "above_valence_band_eV": 0.82, "below_conduction_band_eV": 1.87}, {"charges": "-1/-2", "above_valence_band_eV": 1.1, "below_conduction_band_eV": 1.59}]}, "structure": {"cell": {"a": 11.287}, "sites": [["Mg", "4a", 0.125, 0.125, 0.125], ["Mg", "8c", 0.4888, 0.4888, 0.4888], ["Si", "24e", 0.049, 0.3198, 0.4205], ["P", "8c", 0.3537, 0.3537, 0.3537], ["P", "24e", 0.1117, 0.1374, 0.3757]], "relaxed_in": "r²SCAN", "starting_structure": "a calculated one from the Open Quantum Materials Database"}, "ground_state": {"method": "r²SCAN", "program": "our DFT code", "energy_above_hull_meV_per_atom": 8, "magnetic_order": "none"}, "notes_on_the_results": {"notes": ["Charges from +2 to −2 were calculated, in a supercell of 68 atoms whose images lie 11.3 Å apart. There, at one mean-value k-point, away from Γ, VASP relaxed 18 defect structures with PBEsol, and then, with r²SCAN, the best at each charge that the defect held. A relaxation stops, often at its first step in the second functional, once it is predicted to gain under 4 meV more in the first or 8 meV in the second, and that gain is counted. One that runs out of steps may have up to 50 meV left. The size correction (after Kumagai and Oba) uses a static permittivity of 10.9. Of two sites it is on the one that is lowest at a charge of 0, by 0.72 eV in PBEsol. Its other charges were started only there, and on another site its levels may differ.", "VASP then ran HSE06 on five of the defect's structures and on the perfect cell, with the atoms held. Those are the states that were stable in r²SCAN or might become so, and the hybrid hasn't tested any other charge. The valence-band top is the perfect cell's highest level, moved by r²SCAN's step from its k-point to the true top, and the gap of 2.7 eV is HSE06's by our DFT code.", "A carrier that is widely spread in r²SCAN isn't shown to be localised in the hybrid. In so small a cell its exchange with itself and the size correction then make its level too deep, so that isn't settled.", "As the Fermi level rises through the gap, the defect's charge goes from +1 to 0, then −1, then −2. (+1/0) isn't settled, and came out 0.52 eV above the valence-band top and 2.17 eV below the conduction-band bottom. (0/−1) lies 0.82 eV above the valence-band top and 1.87 eV below the conduction-band bottom. (−1/−2) lies 1.10 eV above the valence-band top and 1.59 eV below the conduction-band bottom.", "Counting from the valence-band top, the study from r²SCAN's energies, in the same gap, has (+1/0) at 0.52 eV; (0/−1) at 0.58 eV; (−1/−2) at 1.22 eV. Not all of that study's levels are settled.", "At a charge of 0, with two unpaired electrons and 72% of the atoms' spin on three P, its 4 nearest P (at first 2.51 to 2.64 Å away) move about 0.1 Å inwards. At a charge of −1, with one unpaired electron and 72% of the atoms' spin on two P, its 4 nearest P (at first 2.51 to 2.64 Å away) move about 0.1 Å inwards. At a charge of +1, with one unpaired electron and 74% of the atoms' spin on three P, its 4 nearest P (at first 2.51 to 2.64 Å away) move by up to 0.4 Å inwards. At a charge of −2, its 4 nearest P (at first 2.51 to 2.64 Å away) move about 0.1 Å inwards.", "The study in r²SCAN has these doubts, which the hybrid hasn't tested. Two or more of the vacancy's holes can bond the anions around it in many ways, and the search began from few of those. In our tests on cations' vacancies a wider one lowered some states by over 1 eV, and changed the stable charges of 25 of 38, mostly by adding a positive one low in the gap. So at the charges that hold that many holes the energy may be too high, and a stable charge or a level may be missing or wrong.", "HSE06 often makes so wide a gap too narrow, by a few tenths of an eV or, in the widest, by over 2 eV, so levels may lie further from one edge or both than is given, and one just inside the true gap may be missed."], "on_the_method": {"known_error": "This sort of defect wasn't checked systematically, but donors' levels deeper than 0.1 eV were 0.3 eV from measured ones on average, and anion vacancies' 0.5 eV."}}, "run_times": {"this_property": ["Our DFT code, r²SCAN single point (68 atoms, 2×2×2 k-mesh): 41 s on 4 vCPUs (Intel Xeon).", "Our DFT code, HSE06 single point with band energies (68 atoms, 4 k-points, bands at 3 k-points): 6.2 min on 32 vCPUs (Intel Xeon).", "Our DFT code, r²SCAN single point with band energies (68 atoms, 3×3×3 k-mesh, bands at 4 k-points): 40 s on 16 vCPUs (Intel Xeon).", "Our DFT code, r²SCAN DFPT Γ-point phonons, permittivity and Born charges with their ground state (68 atoms, 3×3×3 k-mesh, further k-points of its own for the field's response): 6.9 min on 16 vCPUs (Intel Xeon).", "pydefect, finite-size charge corrections, 20 runs: 2 to 3 s each on 4 vCPUs, summing to 42 s.", "Its runs, timed or not, include those on the perfect crystal, and the semilocal search for the defect's structures."]}}